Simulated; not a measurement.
{"formula": "Th2Co7", "space_group": "R-3m", "property": "electric field gradients and quadrupole couplings", "method": {"name": "r²SCAN", "program": "dft", "known_error": "In our tests on 74 crystals, none a known magnet or with a U, 83 quadrupole couplings lay typically 10% from the measured ones, but small ones can be far off, and in four salts with nearly degenerate d orbitals Fe's Mössbauer splittings were mostly 1.6 to 3 times too large."}, "notes": ["The gradients are for atoms at rest. Vzz is the tensor's principal value of largest size. A coupling is the size of eQVzz/h, for the isotope's tabulated quadrupole moment Q (Stone, IAEA, INDC(NDS)-0833, 2021). A site's number counts its element's sites in the structure's order.", "Spin–orbit coupling is left out, which can move the gradients at and beside Th. In our tests it moved some heavy elements' by next to nothing, and Bi's in Bi₂Se₃ by over half.", "We haven't compared a gradient at Th1 and Th2 with measurement, so the known error doesn't cover it.", "The remaining notes are on the crystal's structure and ground state.", "r²SCAN puts the magnetic metals Cr, Fe and Co too low in energy beside many of their compounds, so one that has been made can seem unstable, most of all where that element is among its competing phases.", "r²SCAN can give a metal moments that are too large, or that the real one lacks, and can choose the wrong order."], "caution": "Some of these results are doubtful; see the notes after them.", "values": {"sites": {"Th1": {"Vzz_1e21_V_per_m2": -17.8, "asymmetry": 0.0, "isotope": "229Th", "quadrupole_coupling_size_MHz": 1335, "highest_NQR_line_MHz": 401}, "Th2": {"Vzz_1e21_V_per_m2": 7.31, "asymmetry": 0.0, "isotope": "229Th", "quadrupole_coupling_size_MHz": 549, "highest_NQR_line_MHz": 165}, "Co1": {"Vzz_1e21_V_per_m2": -2.94, "asymmetry": 0.0, "Vzz_axis": "along c", "isotope": "59Co", "quadrupole_coupling_size_MHz": 29.9, "highest_NQR_line_MHz": 6.41}, "Co2": {"Vzz_1e21_V_per_m2": -2.68, "asymmetry": 0.0, "Vzz_axis": "along c", "isotope": "59Co", "quadrupole_coupling_size_MHz": 27.2, "highest_NQR_line_MHz": 5.84}, "Co3": {"Vzz_1e21_V_per_m2": -3.4, "asymmetry": 0.0, "Vzz_axis": "along c", "isotope": "59Co", "quadrupole_coupling_size_MHz": 34.5, "highest_NQR_line_MHz": 7.4}, "Co4": {"Vzz_1e21_V_per_m2": 4.01, "asymmetry": 0.78, "Vzz_axis": "at right angles to c", "isotope": "59Co", "quadrupole_coupling_size_MHz": 40.7, "highest_NQR_line_MHz": 8.15}, "Co5": {"Vzz_1e21_V_per_m2": -1.9, "asymmetry": 0.94, "isotope": "59Co", "quadrupole_coupling_size_MHz": 19.3, "highest_NQR_line_MHz": 3.74}}}, "structure": {"cell": {"a": 4.918, "c": 38.347}, "sites": [["Th", "6c", 0, 0, 0.3528], ["Th", "6c", 0, 0, 0.4466], ["Co", "3a", 0, 0, 0], ["Co", "6c", 0, 0, 0.116], ["Co", "6c", 0, 0, 0.218], ["Co", "9d", 0.5, 0, 0.5], ["Co", "18h", 0.1659, 0.8341, 0.9403]], "relaxed_in": "r²SCAN", "starting_structure": "a calculated one from the Materials Project"}, "ground_state": {"method": "r²SCAN", "program": "dft", "energy_above_hull_meV_per_atom": 46, "magnetic_order": "antiferromagnetic"}, "notes_on_the_results": {"notes": ["By Löwdin's projections, Co1's d orbitals hold 7.91 electrons, and dxy + dx²−y² − (dxz + dyz)/2 − dz² is +0.13, with z along the axis of Vzz; Co3's d orbitals hold 7.82 electrons, and dxy + dx²−y² − (dxz + dyz)/2 − dz² is +0.13, with z along the axis of Vzz; Co4's d orbitals hold 7.74 electrons, and dxy + dx²−y² − (dxz + dyz)/2 − dz² is −0.10, with z along the axis of Vzz. These counts move charge from anions to cations, so they compare only between sites with like neighbours, and to about 0.03 electron. A positive imbalance makes Vzz more positive, but uneven p orbitals, which aren't counted, often outweigh it.", "At Th1 and Th2, a coarser mesh of k-points may change the gradient by up to a quarter, or by 0.04 × 10²¹ V/m² where it is small.", "The gradients are those of the magnetic state, whose order, uneven filling of the orbitals or slight distortion can give a site a gradient or an asymmetry that the structure's symmetry forbids. Where it makes a site's atoms differ, the largest is given. Vzz runs from −3.40 to −3.26 at Co3, from −1.90 to −1.41 at Co5, from −17.8 to −16.1 at Th1 and from +5.42 to +7.31 at Th2. An NQR line leaves out the hyperfine field of that order, which would split it.", "Where the asymmetry is near 1, Vzz's sign and axis say little.", "The remaining notes are on the crystal's structure and ground state.", "In its magnetic order, a distortion shifts atoms by up to 0.02 Å, which is averaged out in the structure that is given."]}, "run_times": {"this_property": ["r²SCAN single point with electric field gradients, 2 runs (36 atoms, spin-polarised): 2.2 min (121 k-points) and 11 min (256 k-points) on 16 vCPUs.", "r²SCAN single point (36 atoms, 200 k-points, spin-polarised): 6.5 min on 16 vCPUs (Intel Xeon).", "Together these used 5.2 vCPU-hours."]}}